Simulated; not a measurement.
{"formula": "Dy(IO3)3·2H2O", "space_group": "P-1", "property": "band gap under pressure", "method": {"name": "r²SCAN+rVV10, from cells of slightly less and more volume with the shape and atoms relaxed, at 0 K", "program": "our DFT code", "known_error": "In our tests of r²SCAN on nine mostly stiff crystals without moments, the gap's dE/d ln V was on average 1.0 eV from the measured one and its dE/dP 7 meV per GPa, though a soft crystal's error per GPa can be many times that; none of those tests used our PAW files with 4f in the core."}, "notes": ["Its molecules, chains or layers are only weakly bound to one another, so the modulus, and any slope per GPa, is rough.", "With 4f held in the core, the band edges are those of the other electrons, and the real crystal may have a 4f level between them.", "The slopes leave out spin–orbit coupling, which can change them.", "The remaining notes are on the crystal's structure and ground state.", "Dy is calculated as trivalent, with its 4f electrons held in the core, so their moment and levels are left out. Its PAW file is pslibrary's, regenerated with an added f projector that was set by agreement with VASP.", "The gap in r²SCAN+rVV10 is usually too narrow, but the 4f levels that are left out, above all Pr's and Tb's, can really lie inside a wide gap, and make the real one narrower still.", "The ground state's values with spin–orbit coupling are our DFT code's without it, plus the changes that VASP finds in r²SCAN, since our DFT code can't add it with our PAW files that hold 4f electrons in the core."], "structure": {"cell": {"a": 6.974, "b": 7.093, "c": 10.473, "alpha": 94.04, "beta": 104.65, "gamma": 109.48}, "sites": [["Dy", "2i", 0.1129, 0.4135, 0.2889], ["H", "2i", 0.1208, 0.2566, 0.9011], ["H", "2i", 0.1958, 0.0733, 0.893], ["H", "2i", 0.18, 0.0234, 0.3133], ["H", "2i", 0.2907, 0.0903, 0.2031], ["I", "2i", 0.2804, 0.7276, 0.0373], ["I", "2i", 0.2793, 0.3542, 0.6677], ["I", "2i", 0.3117, 0.8506, 0.5708], ["O", "2i", 0.0851, 0.63, 0.128], ["O", "2i", 0.0909, 0.8574, 0.6308], ["O", "2i", 0.1039, 0.8067, 0.9115], ["O", "2i", 0.1492, 0.7387, 0.3979], ["O", "2i", 0.227, 0.136, 0.267], ["O", "2i", 0.2242, 0.5597, 0.7488], ["O", "2i", 0.2419, 0.2204, 0.8945], ["O", "2i", 0.2886, 0.4667, 0.5166], ["O", "2i", 0.3935, 0.1134, 0.5425], ["O", "2i", 0.4394, 0.9716, 0.1402], ["O", "2i", 0.4368, 0.5487, 0.2435]], "relaxed_in": "r²SCAN+rVV10", "starting_structure": "a calculated one from the Materials Project"}, "values": {"gap_slope_with_pressure_meV_per_GPa": -81.4, "gap_slope_with_log_volume_eV": 2.53, "least_direct_gap_slope_with_log_volume_eV": 2.29, "hydrostatic_bulk_modulus_GPa": 31.0}, "ground_state": {"method": "r²SCAN+rVV10", "program": "our DFT code", "energy_above_hull_meV_per_atom": 0, "band_gap_eV": 4.12, "band_gap_with_spin_orbit_eV": 4.08, "magnetic_order_without_4f_moments": "none"}, "notes_on_the_results": {"notes": ["With 2% less and more volume (steps of 0.02 in ln V), and the shape and atoms relaxed, the pressure changes by +0.68 and −0.56 GPa, which is a bulk modulus of 31.0 GPa. Each 1% of volume changes a by 0.15%, b by 0.53% and c by 0.32%, and the angles too.", "The r²SCAN+rVV10 gap changes by −52 meV when squeezed and by +49 meV when stretched, so dE/d ln V is 2.53 eV and dE/dP is −81.4 meV per GPa.", "The least direct gap changes by −45 meV when squeezed and by +46 meV when stretched, so its dE/d ln V is 2.29 eV and its dE/dP is −73.7 meV per GPa."]}, "run_times": {"this_property": ["Our DFT code, r²SCAN+rVV10 relaxation in a fixed cell, 11 runs (38 atoms, 90 k-points): from 31 s (1 step) to 2.2 min (8 steps) on 16 vCPUs, summing to 16 min.", "Our DFT code, r²SCAN+rVV10 single point with band energies, 3 runs (38 atoms, 24 k-points, bands at 47 k-points): 17 to 21 s each on 16 vCPUs, summing to 57 s.", "Together these used 4.6 vCPU-hours."]}}